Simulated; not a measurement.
{"formula": "Na3Sr3Sb2As", "space_group": "P-62m", "property": "relaxed structure and formation energy", "method": {"name": "r²SCAN+rVV10", "program": "dft"}, "notes": ["A learned potential took the relaxation's first steps, and DFT finished it. No distortion of lower symmetry was looked for, except any that an order of spins or orbitals brings, so the crystal may be unstable against one.", "The values with spin–orbit coupling rest on a further run, with no atom moved. All the others leave it out.", "The hull is built from a list of measured and predicted phases of these elements, in the same method. Most of those were relaxed by a learned potential and then loosely by DFT, which in a few left the potential's cell as it was.", "Our list of phases has no other structure of this formula, so none was compared.", "The gap in r²SCAN+rVV10 is typically 20 to 30% too narrow, by our tests."], "values": {"formation_energy_eV_per_atom": -1.035, "energy_above_hull_meV_per_atom": 9, "cohesive_energy_eV_per_atom": 3.02, "band_gap_eV": 1.56, "gap_is_direct": true, "least_direct_gap_eV": 1.56, "density_g_per_cm3": 4.0, "volume_Å3_per_atom": 30.01, "magnetic_order": "none", "formation_energy_with_spin_orbit_eV_per_atom": -1.036, "band_gap_with_spin_orbit_eV": 1.47, "least_direct_gap_with_spin_orbit_eV": 1.47, "dimensions_of_bonding": 3, "is_polar": false, "nearest_neighbours_Å": {"Na–As": 3.04, "Na–Sb": 3.18, "Sr–As": 3.26}, "neighbours": {"Na": "2 As at 3.04 Å and 2 Sb at 3.18 Å", "Sr": "1 As at 3.26 Å and 4 Sb at 3.43 Å", "Sb": "3 Na at 3.18 Å and 6 Sr at 3.43 Å", "As": "6 Na at 3.04 Å and 3 Sr at 3.26 Å"}, "shortest_distances_of_other_pairs_Å": {"Na–Na": 3.28, "Na–Sr": 3.7}, "lowest_mixture_of_other_formulas": [{"formula": "NaSrSb", "space_group": "P-62m", "share_of_atoms": 0.667, "formation_energy_eV_per_atom": -1.029, "structure_is_by_analogy": true}, {"formula": "NaSrAs", "space_group": "P-62m", "share_of_atoms": 0.333, "formation_energy_eV_per_atom": -1.074, "structure_is_from": "the Materials Project"}], "energy_above_that_mixture_meV_per_atom": 9}, "structure": {"cell": {"a": 8.096, "c": 4.758}, "sites": [["Na", "3f", 0.2338, 0, 0], ["Sr", "3g", 0.5973, 0, 0.5], ["Sb", "2c", "1/3", "2/3", 0], ["As", "1b", 0, 0, 0.5]], "relaxed_in": "r²SCAN+rVV10", "before_relaxation": {"source": "a calculated one from the Open Quantum Materials Database", "space_group": "P-62m", "cell": {"a": 8.11, "c": 4.762}, "sites": [["Na", "3f", 0.2317, 0, 0], ["Sr", "3g", 0.5939, 0, 0.5], ["Sb", "2c", "1/3", "2/3", 0], ["As", "1b", 0, 0, 0.5]]}}, "notes_on_the_results": {"notes": ["The formation energy is relative to bcc Na, fcc Sr (ferromagnetic in r²SCAN+rVV10, unlike the real metal; the moments lower that metal by about 8 meV per Sr atom), rhombohedral Sb and grey As.", "No moments survive from a start with parallel spins.", "The band gap is direct, at Γ."], "on_the_method": {"known_error": "On compounds with a large volume per atom in our tests, it missed measured formation enthalpies by 0.06 eV per atom and volumes by 1.7% on average. Its competing phases and elements may have used any of our builds. Put on one zero, their energies agreed within 0.13 meV per atom in nine of ten, but about one magnetic run in fifty ended in another state."}}, "run_times": {"relaxation_and_ground_state": ["The learned potential PET-MAD, first guess at the structure, which DFT may not use (9 atoms): 15 s on 4 vCPUs (AMD EPYC).", "r²SCAN+rVV10 single point, 3 runs (9 atoms): from 11 s (200 k-points) to 24 s (45 k-points, spin-polarised) on 4 vCPUs, summing to 47 s.", "r²SCAN+rVV10 relaxation (9 atoms, 45 k-points, 5 steps): 24 s on 4 vCPUs (Intel Xeon).", "r²SCAN+rVV10 single point with band energies, 2 runs (9 atoms, 45 k-points): 12 s (bands at 3 k-points) and 37 s (bands at 49 k-points) on 4 vCPUs (Intel Xeon).", "r²SCAN+rVV10+SOC single point with band energies (9 atoms, 36 k-points, bands at 8 k-points): 7 s on 16 vCPUs (AMD EPYC).", "Together these used 11 vCPU-minutes."]}}